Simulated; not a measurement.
{"formula": "SrMg2N2", "space_group": "P-3m1", "property": "point defect", "of": {"defect": "interstitial Mg"}, "method": {"name": "HSE06 supercell at one k-point, with the atoms held where r²SCAN left them after a search in PBEsol, and corrected for its size", "program": "VASP 6.6.1, with our DFT code for the band gap and the permittivities, and pydefect 0.10.1 for the correction", "known_error": "This sort of defect wasn't checked systematically, but donors' levels deeper than 0.1 eV were 0.3 eV from measured ones on average, and anion vacancies' 0.5 eV."}, "notes": ["Charges from +2 to 0 were calculated, in a supercell of 60 atoms whose images lie 9.6 Å apart. There, at one mean-value k-point, away from Γ, VASP relaxed six defect structures with PBEsol, and then, with r²SCAN, the best at each charge that the defect held. A relaxation stops, often at its first step in the second functional, once it is predicted to gain under 4 meV more in the first or 8 meV in the second, and that gain is counted. One that runs out of steps may have up to 50 meV left. The size correction (after Kumagai and Oba) uses a static permittivity of 14.4 to 19.1 by axis.", "Only its likeliest places were calculated, so a lower one may have been missed. Only the nearest neighbours are listed, so longer bonds may be left out.", "The remaining notes are on the crystal's structure and ground state.", "The gap in r²SCAN is typically 20 to 30% too narrow, by our tests."], "caution": "Some of these results are doubtful; see the notes after them.", "structure": {"cell": {"a": 3.612, "c": 6.346}, "sites": [["Sr", "1a", 0, 0, 0], ["Mg", "2d", "1/3", "2/3", 0.3694], ["N", "2d", "1/3", "2/3", 0.7195]], "relaxed_in": "r²SCAN", "starting_structure": "a calculated one from the Materials Project"}, "values": {"host_band_gap_eV": 2.91, "stable_charges": [2, 1, 0], "further_charges_may_be_stable": true, "transition_levels": [{"charges": "+2/+1", "above_valence_band_eV": 2.86, "below_conduction_band_eV": 0.05, "kind": "shallow donor"}, {"charges": "+1/0", "above_valence_band_eV": 2.9, "below_conduction_band_eV": 0.01, "kind": "shallow donor"}]}, "ground_state": {"method": "r²SCAN", "program": "our DFT code", "energy_above_hull_meV_per_atom": 0, "magnetic_order": "none"}, "notes_on_the_results": {"notes": ["VASP then ran HSE06 on two of the defect's structures and on the perfect cell, with the atoms held. Those are the states that were stable in r²SCAN or might become so, and the hybrid hasn't tested any other charge. The valence-band top is the perfect cell's highest level, moved by r²SCAN's step from its k-point to the true top, and the gap of 2.9 eV is HSE06's by our DFT code.", "As the Fermi level rises through the gap, the defect's charge goes from +2 to +1, then 0. (+2/+1) is shallow: no deeper state of its electron was found, and a hydrogen-like model with a calculated band mass of 0.24 free-electron masses binds it by roughly 0.052 eV. (+1/0) is shallow: no deeper state of its electron was found, and a hydrogen-like model with a calculated band mass of 0.24 free-electron masses binds it by roughly 0.013 eV. No negative state was found to be stable in the gap.", "Counting from the valence-band top, the study from r²SCAN's energies, in the same gap, has (+2/+1) shallow, about 0.052 eV from the conduction-band bottom by a hydrogen-like model; (+1/0) shallow, about 0.013 eV from the conduction-band bottom by a hydrogen-like model.", "At a charge of +2, it has 6 N at 2.36 Å and 6 Mg at 2.44 Å.", "In HSE06 some of the charge is in a band at a charge of +1, so that state is left out.", "No run was made at a negative charge, since the search stops where PBEsol shows no level of the defect's own for more electrons, so such a state isn't ruled out.", "These further numbers aren't settled. A state at a charge of +1 isn't counted, since some of the charge is in a band. If it is counted, then by HSE06's own states, at +2 and +1, (+2/+1) lies 0.07 eV inside the conduction band. The energy of so spread an electron depends on the cell. At its one k-point, the perfect crystal's lowest empty level lies 0.70 eV above the conduction-band bottom, and the electron gains up to 0.15 eV by exchange with itself.", "A shallow level's depth isn't the hybrid's own, since the model takes its mass and permittivity from the study in r²SCAN. HSE06 often makes so wide a gap too narrow, by a few tenths of an eV or, in the widest, by over 2 eV, so levels may lie further from one edge or both than is given, and one just inside the true gap may be missed."]}, "run_times": {"this_property": ["Our DFT code, r²SCAN single point (5 atoms, 196 k-points): 7 s on 4 vCPUs (Intel Xeon).", "Our DFT code, HSE06 single point with band energies (5 atoms, 196 k-points, bands at 3 k-points): 18 s on 16 vCPUs (AMD EPYC).", "Our DFT code, r²SCAN single point with band energies (5 atoms, 288 k-points, bands at 4 k-points): 7 s on 4 vCPUs (Intel Xeon).", "Our DFT code, r²SCAN DFPT Γ-point phonons, permittivity and Born charges with their ground state (5 atoms, 243 k-points, further k-points of its own for the field's response): 26 s on 4 vCPUs (AMD EPYC).", "pydefect, finite-size charge corrections, 7 runs: 2 to 3 s each on 4 vCPUs (AMD EPYC), summing to 17 s.", "Its runs, timed or not, include those on the perfect crystal, and the semilocal search for the defect's structures."]}}